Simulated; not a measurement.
{"material": "amorphous In₈₈Si₁₂ oxide", "nominal_atomic_percent": {"In": 34.38, "O": 60.94, "Si": 4.69}, "how_its_cells_were_made": "The learned potential PET-MAD-S 1.6 cooled 6 melts of about 99 atoms (starting temperature 3100 to 3600 K) at 68 to 240 K/ps, with its pressure corrected to DFT's, to 45% of their starting temperature, and then to 300 K in a few ps. VASP, in r²SCAN+rVV10 without spin, then relaxed each glass's atoms and volume at 0 K. Springs kept the hot anions from pairing. So fast a quench leaves more disorder than a real glass has, and the composition may really crystallise or unmix.", "cell": "Number 5 of 6. One cell's values scatter about the glass's.", "atoms_in_the_cell": {"In": 34, "O": 59, "Si": 4}, "structure": {"method": "A learned potential's quench, last relaxed in r²SCAN+rVV10 by our DFT code.", "cubic_cell_side_angstrom": 10.775, "positions_angstrom": {"In": [[7.04, 7.03, 8.56], [6.23, 4.01, 6.98], [0.93, 2.89, 10.62], [8.94, 3.48, 4.5], [1.18, 9.82, 8.49], [6.96, 10.0, 10.44], [5.39, 10.24, 2.57], [10.76, 5.36, 1.94], [3.26, 10.1, 5.49], [8.84, 1.8, 8.98], [8.36, 8.34, 2.18], [0.54, 4.31, 7.53], [8.55, 0.46, 4.4], [5.43, 2.44, 3.45], [6.15, 8.21, 5.57], [4.15, 8.39, 8.26], [3.15, 7.63, 3.23], [8.85, 9.5, 7.45], [1.22, 7.12, 6.42], [1.89, 1.61, 2.98], [10.5, 10.36, 0.87], [3.24, 4.54, 1.71], [3.11, 2.81, 5.84], [3.23, 10.56, 0.42], [3.54, 4.96, 8.79], [8.98, 6.43, 5.36], [1.95, 7.44, 0.14], [6.51, 5.61, 3.09], [5.14, 7.3, 0.6], [6.18, 0.75, 7.1], [5.44, 2.65, 10.36], [10.1, 7.05, 9.25], [8.43, 2.19, 1.54], [0.32, 1.28, 6.22]], "O": [[2.68, 3.03, 7.97], [5.51, 4.33, 8.99], [3.45, 8.61, 1.37], [4.6, 1.39, 8.77], [7.19, 3.62, 3.17], [9.13, 1.92, 5.82], [10.29, 0.34, 7.96], [5.38, 6.19, 4.75], [2.78, 3.95, 10.51], [7.9, 7.69, 6.69], [3.68, 6.72, 9.95], [3.76, 4.08, 4.04], [10.42, 10.29, 5.07], [0.53, 5.9, 10.48], [1.56, 0.19, 1.59], [9.17, 6.74, 1.14], [7.67, 4.76, 5.69], [7.37, 2.01, 10.6], [8.45, 10.19, 1.11], [2.19, 1.24, 9.92], [4.87, 3.22, 1.51], [2.5, 8.69, 6.89], [6.78, 5.74, 0.94], [7.47, 10.17, 5.81], [10.49, 3.13, 8.92], [0.43, 8.85, 10.39], [9.11, 4.22, 0.97], [4.66, 8.98, 4.18], [10.26, 9.13, 2.72], [2.88, 9.34, 9.56], [7.56, 0.01, 8.61], [5.8, 8.4, 9.68], [2.11, 1.08, 4.96], [1.93, 5.82, 7.87], [4.96, 9.84, 6.78], [10.69, 7.65, 4.84], [7.24, 2.43, 7.75], [7.62, 7.33, 3.87], [1.0, 3.26, 5.81], [2.75, 6.41, 4.96], [5.18, 2.17, 5.69], [8.32, 5.65, 9.56], [9.64, 1.82, 3.15], [4.53, 6.16, 2.27], [8.48, 8.38, 9.33], [1.87, 9.17, 4.04], [3.95, 0.96, 3.08], [4.17, 4.64, 6.5], [1.85, 6.33, 2.05], [6.37, 8.65, 1.63], [10.07, 1.52, 0.17], [6.89, 0.83, 3.14], [5.37, 7.0, 7.31], [5.24, 0.26, 0.54], [2.36, 0.57, 7.4], [1.35, 3.4, 1.99], [9.84, 5.18, 3.8], [10.7, 8.39, 7.67], [10.17, 5.93, 7.04]], "Si": [[3.0, 1.55, 8.55], [0.25, 9.07, 4.16], [4.01, 5.4, 5.06], [8.3, 5.52, 0.41]]}}, "density": {"method": "The volume that VASP's r²SCAN+rVV10 gave after the learned potential's quench.", "known_error": "It was 4% from the measured density (root mean square) in 45 oxide glasses and dense films.", "g_per_cm3": 6.58}, "thermal_conductivity": {"method": "Calculated by the harmonic theory of Allen and Feldman, in r²SCAN+rVV10 without spin, by our plane-wave PAW DFT code. That relaxed the cell's atoms again at its volume, to 0.003 eV/Å, and found its force constants by perturbation theory, at 500 eV and Γ. They were interpolated to 4×4×4 wavevectors, with the long-ranged forces of the Born charges. A mode's diffusivity sums its couplings to the others by the heat flux, and we gave that sum's delta function a Gaussian's standard deviation of 1.1 meV, which is four spacings of the lower half of the modes. The modes have Bose–Einstein statistics, and the structure is frozen at every temperature. Anharmonicity, the long free paths of sound waves, any electrons' heat and a film's interfaces are left out.", "known_error": "It usually reads low, and it failed its check on films. For about 55 bulk oxide glasses at room temperature, it gave a median 0.8 of the measured value, and 0.65 to 1.1 for eight in ten. About a quarter of those were measured as diffusivities, which we multiplied by our own heat capacities. For 19 oxide and nitride films the median was 0.8 too, but that range was 0.5 to 1.6, and it predicted the changes between one laboratory's films no better than assuming none. In–Zn and In–Ga–Zn oxides read 0.45 to 0.75, and no oxide of Hf or Zr could be checked. Other temperatures are nearly unchecked, and the cold values can be much lower still, as Si₃N₄'s was at 100 K.", "cautions": ["Some of these results are doubtful; see the notes after them."], "at_300_k_w_per_m_k": 0.748, "along_x_y_and_z_at_300_k_w_per_m_k": [0.809, 0.691, 0.745], "by_temperature_w_per_m_k": {"100 K": 0.429, "150 K": 0.56, "200 K": 0.648, "250 K": 0.707, "300 K": 0.748, "400 K": 0.797, "500 K": 0.823, "600 K": 0.839}, "notes_on_the_results": {"cautions": ["In this cell, the Bragg reflections are near or over our limit for a glass, so there may be some crystalline order."]}}, "dielectric_response": {"method": "Perturbation theory in r²SCAN+rVV10 by our DFT code, on a shifted 2×2×2 mesh, with the ions' part from the harmonic modes at Γ. One soft mode can dominate that part in a cell.", "known_error": "These weren't themselves checked against measurements. In 356 oxide cells both constants were a median 2% above those of a method in VASP, whose static constant erred by about 25% against measured oxides. That one was 1.6 to 1.8 times too high for five of nine films with much La or Zr, and only 0.4 to 0.6 of the four highest measured constants, those of Nb₂O₅, SrTa₂O₆, LaLuO₃ and a bismuth borate.", "electronic_dielectric_constant": 4.35, "static_dielectric_constant": 15.6, "mean_born_charges_e": {"In": 3.27, "O": -2.1, "Si": 3.21}}, "notes_on_the_results": {"remarks": ["1 of the 6 melts showed Bragg peaks at first, and ended amorphous only when cooled again, faster."]}, "run_times": ["r²SCAN+rVV10 relaxation, perturbation theory with a field and Allen–Feldman sums in our DFT code (97 atoms): 675 s on 16 vCPUs (AMD EPYC)."]}